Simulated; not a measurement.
{"formula": "Co2NiPt", "space_group": "I-4m2", "property": "relaxed structure and formation energy", "method": {"name": "r²SCAN", "program": "dft", "known_error": "On magnetic metals in our tests, it missed measured formation enthalpies by 0.08 eV per atom and volumes by 2% on average. Its competing phases and elements may have used any of our builds. Put on one zero, their energies agreed within 0.13 meV per atom in nine of ten, but about one magnetic run in fifty ended in another state."}, "notes": ["A learned potential took the relaxation's first steps, and DFT finished it. No distortion of lower symmetry was looked for, except any that an order of spins or orbitals brings, so the crystal may be unstable against one.", "The values with spin–orbit coupling rest on a further run, with no atom moved and the spins started along c. All the others leave it out.", "The hull is built from a list of measured and predicted phases of these elements, in the same method. Most of those were relaxed by a learned potential and then loosely by DFT, which in a few left the potential's cell as it was.", "In our tests the cohesive energies of 22 transition metals missed by 0.4 eV per atom on average, and a compound carries its elements' errors in proportion.", "The states at the Fermi level are averaged over about 0.1 eV.", "A label such as Co1 counts that element's sites, in the structure's order.", "The formation energy is relative to ferromagnetic fcc Co (lower in r²SCAN than its usual form), ferromagnetic fcc Ni and fcc Pt.", "r²SCAN puts the magnetic metals Cr, Fe and Co too low in energy beside many of their compounds, so one that has been made can seem unstable, most of all where that element is among its competing phases. In our tests, the formation energies of CoSb, Co₂P, Zr₂Co, HfCo₂, FeGe, FeSi and Cr₃Si lay about 0.1 to 0.2 eV per atom above measured ones, but those of Pt's alloys with Cr or Fe (CrPt₃, FePt, FePt₃ and Fe₃Pt) lay about as far below.", "r²SCAN can give a metal moments that are too large, or that the real one lacks, and can choose the wrong order."], "values": {"formation_energy_eV_per_atom": -0.086, "energy_above_hull_meV_per_atom": 31, "cohesive_energy_eV_per_atom": 5.03, "band_gap_eV": 0.0, "states_at_fermi_level_per_eV_per_atom": 0.69, "unenhanced_sommerfeld_coefficient_mJ_per_K2_per_mol_of_atoms": 1.63, "density_g_per_cm3": 12.82, "volume_Å3_per_atom": 12.03, "magnetic_order": "ferromagnetic", "kind_of_order_is_decided_in_this_method": true, "net_moment_μB_per_formula_unit": 5.06, "formation_energy_with_spin_orbit_eV_per_atom": -0.083, "band_gap_with_spin_orbit_eV": 0.0, "states_at_fermi_level_with_spin_orbit_per_eV_per_atom": 0.72, "dimensions_of_bonding": 3, "is_polar": false, "nearest_neighbours_Å": {"Co–Co": 2.55, "Co–Ni": 2.55, "Co–Pt": 2.55}, "neighbours": {"Co1": "4 Co at 2.55 Å, 4 Pt at 2.55 Å and 4 Ni at 2.62 Å [cuboctahedron]", "Co2": "4 Co at 2.55 Å, 4 Ni at 2.55 Å and 4 Pt at 2.62 Å [cuboctahedron]", "Ni": "8 Co (4 at 2.55 and 4 at 2.62 Å) and 4 Pt at 2.55 Å [cuboctahedron]", "Pt": "8 Co (4 at 2.55 and 4 at 2.62 Å) and 4 Ni at 2.55 Å [cuboctahedron]"}, "shortest_distances_of_other_pairs_Å": {"Ni–Ni": 3.7, "Pt–Pt": 3.7}, "lowest_mixture_of_other_formulas": [{"formula": "Co3Pt", "space_group": "P6_3/mmc", "share_of_atoms": 0.667, "formation_energy_eV_per_atom": -0.117, "structure_is_from": "the Materials Project"}, {"formula": "Ni3Pt", "space_group": "Pm-3m", "share_of_atoms": 0.333, "formation_energy_eV_per_atom": -0.09, "structure_is_from": "the Materials Project"}], "energy_above_that_mixture_meV_per_atom": 22}, "structure": {"cell": {"a": 3.701, "c": 7.028}, "sites": [["Co", "2a", 0, 0, 0], ["Co", "2c", 0, 0.5, 0.25], ["Ni", "2b", 0, 0, 0.5], ["Pt", "2d", 0, 0.5, 0.75]], "relaxed_in": "r²SCAN", "before_relaxation": {"source": "a calculated one from the Alexandria database", "space_group": "I-4m2", "cell": {"a": 3.689, "c": 7.221}, "sites": [["Co", "2a", 0, 0, 0], ["Co", "2c", 0, 0.5, 0.25], ["Ni", "2b", 0, 0, 0.5], ["Pt", "2d", 0, 0.5, 0.75]]}}, "notes_on_the_results": {"notes": ["The crystal lies 31 meV per atom above another structure of this formula, one from our own calculations in space group Cmcm. That structure has a formation energy of −0.117 eV per atom and 12.0 Å³ per atom, and is listed with 8 atoms in its primitive cell. On its own mesh of k-points, that structure's gap is zero in r²SCAN."]}, "run_times": {"relaxation_and_ground_state": ["The learned potential PET-OMat, first guess at the structure, which DFT may not use (4 atoms): 10 s on 4 vCPUs (AMD EPYC).", "r²SCAN single point, 11 runs: from 10 s (4 atoms, 800 k-points, light settings) to 48 s (8 atoms, 400 k-points, spin-polarised, light settings) on 4 vCPUs (Intel Xeon), summing to 4.3 min.", "r²SCAN single point, 9 runs (spin-polarised): from 10 s (8 atoms, 500 k-points, light settings) to 51 s (8 atoms, 980 k-points) on 16 vCPUs, summing to 3.5 min.", "r²SCAN relaxation (4 atoms, 800 k-points, spin-polarised, 5 steps): 49 s on 4 vCPUs (Intel Xeon).", "r²SCAN relaxation, 5 runs (spin-polarised): from 14 s (4 atoms, 4,500 k-points, 4 steps) to 25 s (8 atoms, 384 k-points, 5 steps) on 16 vCPUs, summing to 95 s.", "r²SCAN single point with band energies (4 atoms, 4,500 k-points, bands at 392 k-points, spin-polarised): 13 s on 16 vCPUs (AMD EPYC).", "r²SCAN single point with density of states (4 atoms, 3,456 k-points, spin-polarised): 16 s on 16 vCPUs (Intel Xeon).", "r²SCAN+SOC single point with density of states (4 atoms, 3,456 k-points): 87 s on 16 vCPUs (Intel Xeon).", "Together these used 2.2 vCPU-hours."]}}